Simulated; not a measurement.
{"formula": "Zr6CrRu5", "space_group": "Immm", "property": "magnetic ordering temperature, exchange couplings and magnons", "method": {"name": "r²SCAN linear response, with a classical Monte Carlo", "program": "The DFT code and UppASD 6.0.2"}, "notes": ["The spins are turned slightly, with all the electrons free to relax, and the energy is mapped on E = −Σ J e·e over pairs of unit vectors, so a positive J favours parallel spins.", "The Curie–Weiss temperature is much rougher than an ordering temperature, and can have the wrong sign where couplings compete.", "A coupling's neighbours are the number of such pairs that an atom of its first site has, on average.", "An element's sites are numbered as they come in the structure.", "The remaining notes are on the crystal's structure and ground state.", "r²SCAN puts the magnetic metals Cr, Fe and Co too low in energy beside many of their compounds, so one that has been made can seem unstable, most of all where that element is among its competing phases.", "r²SCAN can give a metal moments that are too large, or that the real one lacks, and can choose the wrong order."], "caution": "Some of these results are doubtful; see the notes after them.", "structure": {"cell": {"a": 4.616, "b": 6.543, "c": 13.852}, "sites": [["Zr", "4g", 0, 0.2535, 0], ["Zr", "8l", 0, 0.2478, 0.332], ["Cr", "2b", 0, 0.5, 0.5], ["Ru", "2c", 0.5, 0.5, 0], ["Ru", "4i", 0, 0, 0.1646], ["Ru", "4j", 0.5, 0, 0.3328]], "relaxed_in": "r²SCAN", "starting_structure": "a calculated one from the Alexandria database"}, "values": {"curie_temperature_K": 143, "mean_field_temperature_K": 182, "curie_weiss_temperature_K": 182, "model_keeps_the_order": true, "magnon_bandwidth_meV": 88, "mean_spins_with_what_they_induce_μB": {"Cr": 1.94}, "chief_couplings": [{"pair": "Cr–Cr", "distance_Å": 4.62, "neighbours": 2, "J_meV": 7.3}, {"pair": "Cr–Cr", "distance_Å": 6.54, "neighbours": 2, "J_meV": -2.77}, {"pair": "Cr–Cr", "distance_Å": 8.0, "neighbours": 12, "J_meV": 2.77}, {"pair": "Cr–Cr", "distance_Å": 9.23, "neighbours": 2, "J_meV": 1.95}, {"pair": "Cr–Cr", "distance_Å": 11.31, "neighbours": 4, "J_meV": 0.8}, {"pair": "Cr–Cr", "distance_Å": 13.09, "neighbours": 2, "J_meV": -1.44}, {"pair": "Cr–Cr", "distance_Å": 13.86, "neighbours": 24, "J_meV": {"from": -0.26, "to": 0.3}}]}, "ground_state": {"method": "r²SCAN", "program": "dft", "energy_above_hull_meV_per_atom": 44, "magnetic_order": "ferromagnetic"}, "notes_on_the_results": {"notes": ["In this calculation it is a metal. The moment on Zr1 (0.10 μB) counts as induced, and not as a spin. Induced moments are by Hirshfeld's partitioning.", "All of one atom's couplings add up to: Cr +47.1 meV. The model fades them out between 12 and 24 Å, and each sum is of the faded ones, though the chief couplings are given whole.", "In the model this order is stable against every small turn, so no spiral, canting or other order lies lower. But the DFT code, with all the couplings that its k-mesh gives and none faded out, warned that the order is unstable. So it is doubtful that the order holds, though the model keeps it.", "The magnons are from linear spin-wave theory without anisotropy, and the stiffness D of ħω = Dq² is 238 meV Å², the geometric mean of three principal values that run from 39 to 700. That is an exchange stiffness A of 0.88 pJ/m. But the long waves depend too much on distant couplings for that to be given as a value. The higher magnons would be broadened by the electrons' spin flips.", "The response is on a k-mesh of 432 points, with a smearing of 0.1 eV.", "A metal's distant couplings converge slowly. In our test on 142 metals of up to 16 atoms, by the force theorem, a k-mesh 1.5 times as fine, with the couplings faded out by 36 Å, changed the mean-field temperature by a median 1%. It changed those stiffnesses and magnon speeds that we would give as values by a median 3%, and one in ten by over 14%, and it reversed the order's stability against small turns in 9 of the metals."]}, "run_times": {"this_property": ["r²SCAN single point (12 atoms, 64 k-points, spin-polarised, light settings): 21 s on 4 vCPUs (Intel Xeon).", "r²SCAN single point with exchange couplings (12 atoms, 432 k-points, spin-polarised): 4.2 min on 16 vCPUs (Intel Xeon).", "UppASD, classical Heisenberg Monte Carlo temperature scan with the model's ground state and spin waves (1 spin and 143 couplings per cell, supercells of some thousands of spins): 2.4 min on 2 vCPUs (AMD EPYC).", "Together these used 74 vCPU-minutes."]}}